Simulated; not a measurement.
{"formula": "RbTa(PO4)2", "space_group": "C2/m", "property": "elastic stiffness", "method": {"name": "r²SCAN, from the stresses under strains of about 1% with the atoms relaxed, at 0 K", "program": "dft", "known_error": "In our tests of r²SCAN on semiconductors and insulators without moments, the bulk modulus was typically 6% from the measured one (167 crystals), and the shear modulus 4%, mostly too high (57)."}, "notes": ["The constants are the independent ones, in Voigt's notation, with x along a and y in the plane of a and b.", "The first three moduli are a polycrystal's, as Hill's means of Reuss's and Voigt's bounds, and they give the sound speeds and the Debye temperature. The hydrostatic bulk modulus is a single crystal's, in the limit of zero pressure. The minimum conductivity is Cahill's estimate of what vibrations alone would carry in the same solid fully disordered, at high temperature, and isn't the crystal's.", "An elastically stable crystal can still have unstable vibrations.", "The values leave out spin–orbit coupling.", "The remaining notes are on the crystal's structure and ground state.", "In a wide-gap oxide of Ti, V, Nb, Ta, Mo or W, the gap in r²SCAN is typically 0 to 15% below the measured edge of absorption, by our tests."], "caution": "Some of these results are doubtful; see the notes after them.", "structure": {"cell": {"a": 8.641, "b": 5.24, "c": 8.418, "beta": 93.38}, "sites": [["Rb", "2a", 0, 0, 0], ["Ta", "2c", 0, 0, 0.5], ["P", "4i", 0.3578, 0, 0.7027], ["O", "4i", 0.2149, 0, 0.5807], ["O", "4i", 0.3182, 0, 0.8708], ["O", "8j", 0.0446, 0.2632, 0.3416]], "relaxed_in": "r²SCAN", "starting_structure": "a calculated one from the Materials Project"}, "values": {"bulk_modulus_GPa": 32.9, "shear_modulus_GPa": 16.0, "young_modulus_GPa": 41.3, "poisson_ratio": 0.29, "elastically_stable": true, "elastic_constants_GPa": {"C11": 68.5, "C12": 38.3, "C13": 7.0, "C22": 156, "C23": 16.7, "C33": 33.1, "C44": 13.7, "C55": 15.7, "C66": 25.1, "C15": -8.4, "C25": -3.6, "C35": -4.1, "C46": -16.1}, "density_g_per_cm3": 3.98, "hydrostatic_bulk_modulus_GPa": 23.5, "bulk_modulus_bounds_GPa": [23.5, 42.4], "shear_modulus_bounds_GPa": [8.1, 23.9], "universal_anisotropy_index": 11, "bulk_over_shear_modulus": 2.06, "young_moduli_along_x_y_z_GPa": [55.4, 129, 30.4], "linear_compressibilities_along_x_y_z_per_TPa": [13.2, 0.4, 29.0], "longitudinal_sound_speed_km_per_s": 3.69, "transverse_sound_speed_km_per_s": 2.0, "mean_sound_speed_km_per_s": 2.24, "debye_temperature_K": 265, "minimum_lattice_thermal_conductivity_W_per_m_K": 0.68}, "ground_state": {"method": "r²SCAN", "program": "dft", "energy_above_hull_meV_per_atom": 0, "magnetic_order": "none"}, "notes_on_the_results": {"notes": ["The crystal is so anisotropic that its polycrystal's moduli are only a rough guide."]}, "run_times": {"this_property": ["r²SCAN relaxation in a fixed cell for the elastic constants, 9 runs (12 atoms, 96 k-points): from 9 s (5 steps) to 19 s (7 steps) on 16 vCPUs (AMD EPYC), summing to 2.0 min."]}}